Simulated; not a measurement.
{"formula": "K2CaCdP2", "space_group": "Ibam", "property": "spin–orbit splittings at the band edges", "method": {"name": "r²SCAN with spin–orbit coupling", "program": "dft", "known_error": "In our tests on 11 semiconductors with no atom heavier than tellurium, r²SCAN's split-off energies were typically 5% under the measured ones (in Carrier and Wei, arXiv:cond-mat/0403409), while its gaps are usually too narrow, and its spin splittings have had only one test against measurement (Sakano et al., arXiv:1205.3005)."}, "notes": ["The bands, and so the gap, were made self-consistent with spin–orbit coupling, with no atom moved.", "The crystal has an inversion, which with time reversal keeps every level twofold, so no band's spins are split.", "Coordinates of k are in the reciprocal axes of the conventional cell.", "The remaining notes are on the crystal's structure and ground state.", "The gap in r²SCAN+rVV10 is typically 20 to 30% too narrow, by our tests."], "structure": {"cell": {"a": 6.646, "b": 14.976, "c": 6.719}, "sites": [["K", "8j", 0.2195, 0.3176, 0], ["Ca", "4a", 0, 0, 0.25], ["Cd", "4b", 0.5, 0, 0.25], ["P", "8j", 0.2371, 0.5977, 0]], "relaxed_in": "r²SCAN+rVV10", "starting_structure": "a calculated one from the Alexandria database"}, "values": {"r²SCAN_gap_without_the_coupling_eV": 1.6, "r²SCAN_gap_with_the_coupling_eV": 1.6, "valence_top_at": "near k = (0.44, 0.01, 0.01)", "conduction_bottom_at": "Γ", "valence_spin_splitting_meV": 0, "valence_spin_splitting_coefficient_α_eV_Å": 0, "conduction_spin_splitting_meV": 0, "conduction_spin_splitting_coefficient_α_eV_Å": 0}, "ground_state": {"method": "r²SCAN+rVV10", "program": "dft", "energy_above_hull_meV_per_atom": 0, "magnetic_order": "none"}, "notes_on_the_results": {"notes": ["Without the coupling, neither edge is a threefold level that lies clear of the other bands, so no split-off energy is given."]}, "run_times": {"this_property": ["r²SCAN single point, 2 runs (12 atoms): 10 s (32 k-points) and 17 s (120 k-points) on 4 vCPUs (Intel Xeon).", "r²SCAN single point with band energies, 2 runs (12 atoms, 32 k-points): 10 s (bands at 11 k-points) and 29 s (bands at 47 k-points) on 4 vCPUs.", "r²SCAN+SOC single point with band energies (12 atoms, 32 k-points, with a search for the band edges over many further k-points): 34 s on 16 vCPUs (Intel Xeon).", "Together these used 13 vCPU-minutes."]}}